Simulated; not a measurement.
{"series": "Ions by the loss of CF3 from the pentafluoroethyl compounds C2F5X, in the gas", "what_changes": "the group X", "about": "These values are gathered from the members' own records, and the series may have further members that aren't given here. A pair of members is compared in the methods that have both. The methods disagree on it if two put it in opposite orders, each by more than any stated margin, and it's otherwise too close to tell if one is within that margin. Signs are counted likewise. A percentage is null where the mean size is within the margin. Agreement between methods doesn't show that they're right.", "quantities": [{"quantity": "the threshold at 0 K of dissociative ionisation, in eV", "methods_and_checks": ["A threshold is the least energy that an electron has to bring for the parts at rest, with no barrier or resonance calculated, and a negative one means that the step gives out energy. Single points in PySCF, in a triple-zeta basis with diffuse functions (quadruple zeta for CCSD(T)), on ωB97X-D3(BJ) structures, with a shared spin–orbit shift and, unless the value is vertical, zero-point energy. A member may never have been made. Each ion has the lowest form that any start reached. Other isomers weren't searched for, and may lie lower. The check that follows covers only the members that are marked as within it. On 16 measured thresholds of dissociative ionisation (of halomethanes, three hydrides and three carbonyls), ωB97M-V is off by a mean of 0.25 eV (2.1%), which passes the limit of 3% that was set beforehand, as do its trends."], "members": [{"member": "e⁻ + C2F6 → CF3⁺ + CF3 + 2 e⁻", "note": "It's within the check.", "ωB97M-V": 13.13, "PBE0-D3(BJ)": 12.98, "r²SCAN-D4": 12.91, "B2GP-PLYP-D3(BJ)": 13.06, "CCSD(T)": 13.23}, {"member": "e⁻ + C2F5Cl → CF2Cl⁺ + CF3 + 2 e⁻", "note": "It's within the check.", "ωB97M-V": 12.41, "PBE0-D3(BJ)": 12.24, "r²SCAN-D4": 12.15, "B2GP-PLYP-D3(BJ)": 12.32, "CCSD(T)": 12.52}, {"member": "e⁻ + C2F5Br → CF2Br⁺ + CF3 + 2 e⁻", "note": "It's within the check.", "ωB97M-V": 12.26, "PBE0-D3(BJ)": 12.08, "r²SCAN-D4": 12.0, "B2GP-PLYP-D3(BJ)": 12.16, "CCSD(T)": 12.34}, {"member": "e⁻ + C2F5I → CF2I⁺ + CF3 + 2 e⁻", "note": "It's within the check.", "ωB97M-V": 11.95, "PBE0-D3(BJ)": 11.76, "r²SCAN-D4": 11.67, "B2GP-PLYP-D3(BJ)": 11.82, "CCSD(T)": 11.98}, {"member": "e⁻ + C2F5CN → CF2CN⁺ + CF3 + 2 e⁻", "note": "It's within the check.", "ωB97M-V": 13.18, "PBE0-D3(BJ)": 13.0, "r²SCAN-D4": 12.85, "B2GP-PLYP-D3(BJ)": 13.07, "CCSD(T)": 13.28}], "agreement": {"margin": 0.05, "all methods": {"on_each_member's_sign": {"agree": 5, "disagree": 0}, "on_each_pair's_order": {"agree": 9, "disagree": 0, "too_close_to_tell": 1}}, "PBE0-D3(BJ) against ωB97M-V": {"on_each_member's_sign": {"agree": 5, "disagree": 0}, "on_each_pair's_order": {"agree": 9, "disagree": 0, "too_close_to_tell": 1}, "mean_difference": -0.174, "mean_absolute_difference_as_percent_of_the_mean_size": 1.4, "mean_absolute_difference_in_changes_between_members_as_percent_of_their_mean_size": 2.7}, "r²SCAN-D4 against ωB97M-V": {"on_each_member's_sign": {"agree": 5, "disagree": 0}, "on_each_pair's_order": {"agree": 9, "disagree": 0, "too_close_to_tell": 1}, "mean_difference": -0.27, "mean_absolute_difference_as_percent_of_the_mean_size": 2.1, "mean_absolute_difference_in_changes_between_members_as_percent_of_their_mean_size": 7.2}, "B2GP-PLYP-D3(BJ) against ωB97M-V": {"on_each_member's_sign": {"agree": 5, "disagree": 0}, "on_each_pair's_order": {"agree": 9, "disagree": 0, "too_close_to_tell": 1}, "mean_difference": -0.1, "mean_absolute_difference_as_percent_of_the_mean_size": 0.8, "mean_absolute_difference_in_changes_between_members_as_percent_of_their_mean_size": 4.2}, "CCSD(T) against ωB97M-V": {"on_each_member's_sign": {"agree": 5, "disagree": 0}, "on_each_pair's_order": {"agree": 9, "disagree": 0, "too_close_to_tell": 1}, "mean_difference": 0.084, "mean_absolute_difference_as_percent_of_the_mean_size": 0.7, "mean_absolute_difference_in_changes_between_members_as_percent_of_their_mean_size": 5.4}}}, {"quantity": "the threshold at 0 K of dissociative attachment, with the electron on what remains, in eV", "methods_and_checks": ["A threshold is the least energy that an electron has to bring for the parts at rest, with no barrier or resonance calculated, and a negative one means that the step gives out energy. Single points in PySCF, in a triple-zeta basis with diffuse functions (quadruple zeta for CCSD(T)), on ωB97X-D3(BJ) structures, with a shared spin–orbit shift and, unless the value is vertical, zero-point energy. A member may never have been made. Each ion has the lowest form that any start reached. Other isomers weren't searched for, and may lie lower. Thresholds of attachment aren't checked against measurements."], "members": [{"member": "e⁻ + C2F6 → CF3⁻ + CF3", "ωB97M-V": 2.39, "PBE0-D3(BJ)": 2.4, "r²SCAN-D4": 2.28, "B2GP-PLYP-D3(BJ)": 2.34, "CCSD(T)": 2.43}, {"member": "e⁻ + C2F5Cl → CF2Cl⁻ + CF3", "ωB97M-V": 1.94, "PBE0-D3(BJ)": 1.9, "r²SCAN-D4": 1.71, "B2GP-PLYP-D3(BJ)": 1.88, "CCSD(T)": 1.97}, {"member": "e⁻ + C2F5Br → CF2Br⁻ + CF3", "ωB97M-V": 1.67, "PBE0-D3(BJ)": 1.63, "r²SCAN-D4": 1.44, "B2GP-PLYP-D3(BJ)": 1.61, "CCSD(T)": 1.68}, {"member": "e⁻ + C2F5I → CF2I⁻ + CF3", "ωB97M-V": 1.38, "PBE0-D3(BJ)": 1.36, "r²SCAN-D4": 1.19, "B2GP-PLYP-D3(BJ)": 1.36, "CCSD(T)": 1.41}, {"member": "e⁻ + C2F5CN → CF2CN⁻ + CF3", "ωB97M-V": 1.75, "PBE0-D3(BJ)": 1.66, "r²SCAN-D4": 1.54, "B2GP-PLYP-D3(BJ)": 1.7, "CCSD(T)": 1.82}], "agreement": {"margin": 0.05, "all methods": {"on_each_member's_sign": {"agree": 5, "disagree": 0}, "on_each_pair's_order": {"agree": 9, "disagree": 0, "too_close_to_tell": 1}}, "PBE0-D3(BJ) against ωB97M-V": {"on_each_member's_sign": {"agree": 5, "disagree": 0}, "on_each_pair's_order": {"agree": 9, "disagree": 0, "too_close_to_tell": 1}, "mean_difference": -0.036, "mean_absolute_difference_as_percent_of_the_mean_size": 2.2, "mean_absolute_difference_in_changes_between_members_as_percent_of_their_mean_size": 9.6}, "r²SCAN-D4 against ωB97M-V": {"on_each_member's_sign": {"agree": 5, "disagree": 0}, "on_each_pair's_order": {"agree": 10, "disagree": 0}, "mean_difference": -0.194, "mean_absolute_difference_as_percent_of_the_mean_size": 10.6, "mean_absolute_difference_in_changes_between_members_as_percent_of_their_mean_size": 12.2}, "B2GP-PLYP-D3(BJ) against ωB97M-V": {"on_each_member's_sign": {"agree": 5, "disagree": 0}, "on_each_pair's_order": {"agree": 10, "disagree": 0}, "mean_difference": -0.048, "mean_absolute_difference_as_percent_of_the_mean_size": 2.6, "mean_absolute_difference_in_changes_between_members_as_percent_of_their_mean_size": 3.9}, "CCSD(T) against ωB97M-V": {"on_each_member's_sign": {"agree": 5, "disagree": 0}, "on_each_pair's_order": {"agree": 10, "disagree": 0}, "mean_difference": 0.036, "mean_absolute_difference_as_percent_of_the_mean_size": 2.0, "mean_absolute_difference_in_changes_between_members_as_percent_of_their_mean_size": 5.7}}}, {"quantity": "the threshold at 0 K of dissociative attachment, with the electron on what is lost, in eV", "methods_and_checks": ["A threshold is the least energy that an electron has to bring for the parts at rest, with no barrier or resonance calculated, and a negative one means that the step gives out energy. Single points in PySCF, in a triple-zeta basis with diffuse functions (quadruple zeta for CCSD(T)), on ωB97X-D3(BJ) structures, with a shared spin–orbit shift and, unless the value is vertical, zero-point energy. A member may never have been made. Each ion has the lowest form that any start reached. Other isomers weren't searched for, and may lie lower. Thresholds of attachment aren't checked against measurements."], "members": [{"member": "e⁻ + C2F5Cl → CF2Cl + CF3⁻", "ωB97M-V": 2.19, "PBE0-D3(BJ)": 2.2, "r²SCAN-D4": 2.09, "B2GP-PLYP-D3(BJ)": 2.16, "CCSD(T)": 2.25}, {"member": "e⁻ + C2F5Br → CF2Br + CF3⁻", "ωB97M-V": 2.16, "PBE0-D3(BJ)": 2.18, "r²SCAN-D4": 2.06, "B2GP-PLYP-D3(BJ)": 2.14, "CCSD(T)": 2.21}, {"member": "e⁻ + C2F5I → CF2I + CF3⁻", "ωB97M-V": 2.1, "PBE0-D3(BJ)": 2.12, "r²SCAN-D4": 1.99, "B2GP-PLYP-D3(BJ)": 2.08, "CCSD(T)": 2.14}, {"member": "e⁻ + C2F5CN → CF2CN + CF3⁻", "ωB97M-V": 1.9, "PBE0-D3(BJ)": 1.89, "r²SCAN-D4": 1.76, "B2GP-PLYP-D3(BJ)": 1.98, "CCSD(T)": 2.05}], "agreement": {"margin": 0.05, "all methods": {"on_each_member's_sign": {"agree": 4, "disagree": 0}, "on_each_pair's_order": {"agree": 5, "disagree": 0, "too_close_to_tell": 1}}, "PBE0-D3(BJ) against ωB97M-V": {"on_each_member's_sign": {"agree": 4, "disagree": 0}, "on_each_pair's_order": {"agree": 5, "disagree": 0, "too_close_to_tell": 1}, "mean_difference": 0.01, "mean_absolute_difference_as_percent_of_the_mean_size": 0.7, "mean_absolute_difference_in_changes_between_members_as_percent_of_their_mean_size": 10.8}, "r²SCAN-D4 against ωB97M-V": {"on_each_member's_sign": {"agree": 4, "disagree": 0}, "on_each_pair's_order": {"agree": 5, "disagree": 0, "too_close_to_tell": 1}, "mean_difference": -0.113, "mean_absolute_difference_as_percent_of_the_mean_size": 5.4, "mean_absolute_difference_in_changes_between_members_as_percent_of_their_mean_size": 14.0}, "B2GP-PLYP-D3(BJ) against ωB97M-V": {"on_each_member's_sign": {"agree": 4, "disagree": 0}, "on_each_pair's_order": {"agree": 5, "disagree": 0, "too_close_to_tell": 1}, "mean_difference": 0.0025, "mean_absolute_difference_as_percent_of_the_mean_size": 1.8, "mean_absolute_difference_in_changes_between_members_as_percent_of_their_mean_size": 35.5}, "CCSD(T) against ωB97M-V": {"on_each_member's_sign": {"agree": 4, "disagree": 0}, "on_each_pair's_order": {"agree": 5, "disagree": 0, "too_close_to_tell": 1}, "mean_difference": 0.075, "mean_absolute_difference_as_percent_of_the_mean_size": 3.6, "mean_absolute_difference_in_changes_between_members_as_percent_of_their_mean_size": 36.6}}}]}